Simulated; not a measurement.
{"formula": "K3BiNi2O6", "space_group": "C2/m", "property": "relaxed structure and formation energy", "method": {"name": "r²SCAN+U (U = 2.4 eV on Ni)", "program": "dft", "known_error": "On oxides and halides with a U in our tests, it missed measured formation enthalpies by 0.03 eV per atom and volumes by 1% on average. Its competing phases and elements may have used any of our builds. Put on one zero, their energies agreed within 0.13 meV per atom in nine of ten, but about one magnetic run in fifty ended in another state."}, "notes": ["A learned potential took the relaxation's first steps, and DFT finished it. No distortion of lower symmetry was looked for, except any that an order of spins or orbitals brings, so the crystal may be unstable against one.", "The values with spin–orbit coupling rest on a further run, with no atom moved and the spins started along c. All the others leave it out. In our tests on four compounds of Pb, formation energies lay 0.12 eV per atom below measured enthalpies on average without the coupling, and 0.03 below with it.", "The hull is built from a list of measured and predicted phases of these elements, in the same method. Most of those were relaxed by a learned potential and then loosely by DFT, which in a few left the potential's cell as it was.", "The energies of the metals with a U, and of O₂, F₂ and Cl₂, each have a shift that is fitted to measured formation enthalpies.", "A label such as K1 counts that element's sites, in the structure's order.", "The formation energy is relative to bcc K, rhombohedral Bi, Ni's fitted energy and O₂'s fitted energy.", "Our list of phases has no other structure of this formula, so none was compared.", "Its gap is called direct or indirect in the zone of the magnetic cell, which is twice as large as the crystal's primitive cell and folds its bands.", "In our tests on oxides of divalent Mn or Ni, the gap in r²SCAN with a U was mostly too narrow, by up to 1.8 eV.", "r²SCAN+U can choose the wrong magnetic order, or give one to a crystal that really has none."], "values": {"formation_energy_eV_per_atom": -1.413, "energy_above_hull_meV_per_atom": 4, "band_gap_eV": 1.88, "gap_is_direct": false, "least_direct_gap_eV": 1.9, "density_g_per_cm3": 5.6, "volume_Å3_per_atom": 13.34, "magnetic_order": "antiferromagnetic", "kind_of_order_is_decided_in_this_method": true, "net_moment_μB_per_formula_unit": 0.0, "formation_energy_with_spin_orbit_eV_per_atom": -1.375, "band_gap_with_spin_orbit_eV": 1.9, "dimensions_of_bonding": 3, "is_polar": false, "nearest_neighbours_Å": {"Bi–O": 2.14, "Ni–O": 2.14, "K–O": 2.63}, "neighbours": {"K1": "6 O (2 at 2.66 and 4 at 2.67 Å)", "K2": "6 O (2 at 2.63, 2 at 2.66 and 2 at 2.70 Å)", "Bi": "6 O at 2.14 Å [BiO₆ octahedron, angles 84 to 96°]", "Ni": "6 O (2 at 2.14 and 4 at 2.15 Å) [NiO₆ octahedron, angles 83 to 97°]", "O1": "1 Bi at 2.14 Å, 2 Ni at 2.15 Å and 3 K (1 at 2.66 and 2 at 2.70 Å)", "O2": "1 Bi at 2.14 Å, 2 Ni at 2.14 and 2.15 Å and 3 K (1 at 2.63, 1 at 2.66 and 1 at 2.67 Å)"}, "shortest_distances_of_other_pairs_Å": {"K–K": 3.13, "Ni–Ni": 3.2, "Bi–Ni": 3.2, "K–Ni": 3.5, "K–Bi": 3.54}, "lowest_mixture_of_other_formulas": [{"formula": "K3BiO4", "space_group": "P-1", "share_of_atoms": 0.667, "formation_energy_eV_per_atom": -1.508, "structure_is_from": "the Materials Project"}, {"formula": "NiO", "space_group": "Fm-3m", "share_of_atoms": 0.333, "formation_energy_eV_per_atom": -1.234, "structure_is_from": "the Materials Project"}], "energy_above_that_mixture_meV_per_atom": 4}, "structure": {"cell": {"a": 5.535, "b": 9.598, "c": 6.297, "beta": 106.87}, "sites": [["K", "2a", 0, 0, 0], ["K", "4g", 0, 0.3258, 0], ["Bi", "2d", 0, 0.5, 0.5], ["Ni", "4h", 0, 0.1665, 0.5], ["O", "4i", 0.2292, 0, 0.6831], ["O", "8j", 0.2263, 0.3341, 0.6802]], "relaxed_in": "r²SCAN+U (U = 2.4 eV on Ni)", "before_relaxation": {"source": "a calculated one from the Alexandria database", "space_group": "C2/m", "cell": {"a": 5.617, "b": 9.74, "c": 6.367, "beta": 106.96}, "sites": [["K", "2a", 0, 0, 0], ["K", "4g", 0, 0.3268, 0], ["Bi", "2d", 0, 0.5, 0.5], ["Ni", "4h", 0, 0.1664, 0.5], ["O", "4i", 0.2284, 0, 0.6837], ["O", "8j", 0.2271, 0.3336, 0.6813]]}}, "notes_on_the_results": {"notes": ["Through its 6 O, Bi shares edges with 6 Ni. Through its 6 O, Ni shares edges with 3 Bi and 3 Ni. That count leaves out K.", "Occupations of the d shells' natural orbitals, out of 1 for each spin, with U = 2.4 eV on Ni: Ni, majority 1.00 × 5 and minority 0.99 × 3, 0.15, 0.14."]}, "run_times": {"relaxation_and_ground_state": ["The learned potential PET-OMat, first guess at the structure, which DFT may not use (12 atoms): 6 s on 4 vCPUs (AMD EPYC).", "r²SCAN+U single point, 10 runs: from 11 s (12 atoms, 4×4×4 k-mesh, light settings) to 29 s (24 atoms, 32 k-points, spin-polarised, light settings) on 4 vCPUs (Intel Xeon), summing to 3.5 min.", "r²SCAN+U single point, 8 runs (spin-polarised): from 10 s (24 atoms, 32 k-points, light settings) to 79 s (24 atoms, 144 k-points) on 16 vCPUs (Intel Xeon), summing to 3.2 min.", "r²SCAN+U relaxation (12 atoms, 4×4×4 k-mesh, spin-polarised, 6 steps): 16 s on 16 vCPUs (Intel Xeon).", "r²SCAN+U single point with band energies, 3 runs (24 atoms, spin-polarised): from 14 s (18 k-points, bands at 13 k-points) to 95 s (144 k-points, bands at 128 k-points) on 16 vCPUs, summing to 2.2 min.", "r²SCAN+U+SOC single point with band energies (24 atoms, 18 k-points, bands at 13 k-points): 95 s on 16 vCPUs (Intel Xeon).", "Together these used 2.2 vCPU-hours."]}}